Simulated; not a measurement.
{"formula": "Ta3SiN4", "space_group": "Pm-3m", "property": "surface energy and work function", "of": {"face": "(2 1 1)", "termination": "half a plane of Ta2N2, with TaSiN2 at 0.90 Å beneath it as cut"}, "method": {"name": "r²SCAN on a slab", "program": "dft", "known_error": "In our r²SCAN tests, work functions were 0.2 eV too low on average and up to 0.7 (37 faces of 16 crystals), and five elements' mean surface energies within 21% of measurement; compounds' are untested."}, "notes": ["The surface stress is rough: in our test on one face of a metal, it went from 0.8 to 1.9 N/m with the mesh and the thickness.", "The cut leaves half of one plane on each side, and a face that ends in a whole plane can have very different values.", "The cut breaks 25.4 Ta–N (2.20 Å), 25.4 Ta–Ta (3.11 Å), 21.2 Ta–Si (3.11 Å) and 8.5 Si–N (2.20 Å) bonds per nm², for the two new faces together.", "The slab is bare and stoichiometric. A learned potential (PET-OMat) chose its cut and starting positions, from which r²SCAN relaxed it, with its middle held. A reconstruction may have been missed, and no other thickness was tried.", "The values leave out spin–orbit coupling."], "caution": "Some of these results are doubtful; see the notes after them.", "values": {"surface_energy_J_per_m2": null, "work_function_eV": 3.99, "tensile_surface_stress_averaged_over_directions_N_per_m": 4.1, "outer_atoms_move_out_from_slab_middle_A": {"Ta": -0.38, "N": -0.39}}, "structure": {"cell": {"a": 4.391}, "sites": [["Ta", "3c", 0, 0.5, 0.5], ["Si", "1a", 0, 0, 0], ["N", "1b", 0.5, 0.5, 0.5], ["N", "3d", 0.5, 0, 0]], "relaxed_in": "r²SCAN", "starting_structure": "an ordered model of a disordered alloy, made by putting other elements into a structure from the Materials Project or the Crystallography Open Database and relaxing it with the learned potential PET-OMat", "slab": {"atoms": 48, "thickness_A": 10.8, "surface_cell": {"a": 6.21, "b": 7.61, "gamma": 90.0}}}, "ground_state": {"method": "r²SCAN", "program": "dft", "energy_above_hull_meV_per_atom": 782, "magnetic_order": "none"}, "notes_on_the_results": {"notes": ["Relaxed in a learned potential, the crystal would itself distort in this face's cell. That may have lowered the surface energy by up to 1.13 J/m², so it isn't given as a value. The slab's free planes may have distorted too, so its other values are less sure.", "The atoms of so soft a crystal can stay where the learned potential left them, with forces under the limit, so the outer atoms' moves are unsure."]}, "run_times": {"this_property": ["The learned potential PET-OMat, first guess at the structure, which DFT may not use (8 atoms): 8 s on 4 vCPUs (Intel Xeon).", "The learned potential PET-OMat, screening and relaxations of candidate slabs, 3 runs (at most 112 atoms): from 81 s (1 face) to 3.2 min (7 faces) on 16 vCPUs, summing to 6.2 min.", "r²SCAN relaxation in a fixed cell, 4 runs (cell with vacuum): from 64 s (48 atoms, 30 k-points, 8 steps) to 3.5 min (64 atoms, 27 k-points, 14 steps) on 16 vCPUs (AMD EPYC), summing to 9.4 min.", "r²SCAN single point, 4 runs (cell with vacuum): from 68 s (48 atoms, 72 k-points) to 81 s (64 atoms, 52 k-points) on 16 vCPUs (AMD EPYC), summing to 5.0 min.", "r²SCAN single point, 3 runs (8 atoms): from 20 s (2,574 k-points) to 74 s (2,664 k-points) on 4 vCPUs (AMD EPYC), summing to 2.1 min.", "Together these used 5.6 vCPU-hours.", "These runs were for 4 cuts of its faces together."]}}